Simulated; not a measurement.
{"material": "amorphous Hf₅₅Al₃₃Si₁₂ oxide", "family": "amorphous high-κ oxides", "design": {"base": "Hf", "second": "Si", "second_percent": 12, "third": "Al", "third_percent": 33, "fourth": null, "fourth_percent": 0, "nitrogen": 0}, "nominal_atomic_percent": {"Al": 11.64, "Hf": 19.4, "O": 64.73, "Si": 4.23}, "method": "One cell of this glass, which learned potentials quenched from the melt and DFT then relaxed. One cell's values scatter about the glass's. Springs kept the hot anions from pairing. So fast a quench leaves more disorder than a real glass has, and the composition may really crystallise or unmix. VASP then calculated the cells in r²SCAN+rVV10 at one k-point, without spin. A cell counts as relaxed if no force is over 0.15 eV/Å. A learned potential proposes how the ions follow a strain or a field, and directions in which it slides are pinned. That can leave one cell's modulus a fifth too high. The moduli are Voigt's averages, an upper bound. Neighbours are counted within 1.32 times the cation's usual distance to its three nearest anions, and their means are over the cations. The mean bond length averages each kind of bond's median. The formation energy is from the elements' crystals and molecules, whose runs had their own cutoff and k-meshes, with no correction. The electrons' responses are plain r²SCAN's. The spectrum is of independent electrons on a finer mesh, with the empty bands raised by HSE06's shift. Tauc's line is fitted where α is 30,000 to 200,000 per cm, and no gap is given where it ends well below the cells' lowest transitions. The index is at 633 nm, from ε∞ in a finite field, with that spectrum's dispersion.", "check_against_measurements": {"summary": "Against measurements on dense films and bulk glasses of oxides and oxynitrides, this method's mean error, and its root-mean-square error in a change, were: density 1% low and 5% (45 cases); Young's modulus 18% low and 21% (29 cases); index 1% high and 3% (34 cases); dielectric constant κ 3% low and 37% (76 cases); Tauc gap 13% low and 23% (31 cases, and 1 with no value). Over amorphous materials of all sorts, they were 1% high and 2% for 50 bond lengths, and 1% high and 13% for 53 coordination numbers. No formation energy or thermal conductivity was compared.", "properties": {"density": {"bar": "met", "least_change_taken_as_resolved": "12%"}, "Young's modulus": {"bar": "missed, with an error in a change of 21% (23% among films), against a bar of 11% and 64% for predicting no change", "least_change_taken_as_resolved": "26%"}, "refractive index": {"bar": "missed, with an error in a change of 4.1% among films, against a bar of 3.5% and 19% for predicting no change", "least_change_taken_as_resolved": "7%"}, "dielectric constant κ": {"bar": "missed, with an error in a change of 37% (45% among films), against a bar of 15% and 90% for predicting no change", "least_change_taken_as_resolved": "57%"}, "Tauc gap": {"bar": "missed, with an error in a change of 23%, against a bar of 9% and 39% for predicting no change", "least_change_taken_as_resolved": "26%"}, "mean bond length": {"bar": "missed, with an error in a change of 2.7% among films, against a bar of 2% and 22% for predicting no change", "least_change_taken_as_resolved": "4%"}, "mean coordination number": {"bar": "missed, with an error in a change of 13% (15% among films), against a bar of 10% and 69% for predicting no change", "least_change_taken_as_resolved": "17%"}}}, "atoms_in_the_cell": {"Al": 12, "Hf": 19, "O": 66, "Si": 5}, "density_g_per_cm3": 6.691, "youngs_modulus_gpa": 129.235, "mean_coordination": 5.472, "mean_bond_length_angstrom": 1.984, "formation_energy_ev_per_atom": -3.437, "static_dielectric_constant": 13.321, "refractive_index": 1.896, "tauc_gap_ev": 5.706, "bulk_modulus_gpa": 121.573, "shear_modulus_gpa": 48.848, "electronic_dielectric_constant": 3.511, "hse06_gap_between_levels_at_gamma_ev": 5.572, "failures": [], "structure_from_the_learned_potential": {"cubic_cell_side_angstrom": 10.717, "positions_angstrom": {"Al": [[9.214, 0.551, 0.053], [10.265, 3.428, 3.913], [0.883, 9.101, 5.245], [10.629, 0.92, 6.005], [8.086, 1.196, 7.659], [0.084, 4.56, 10.059], [8.589, 6.42, 9.844], [5.375, 10.462, 8.273], [4.57, 0.208, 5.41], [2.327, 10.163, 7.541], [6.957, 2.561, 5.186], [0.654, 9.851, 9.962]], "Hf": [[8.458, 8.704, 1.454], [1.042, 3.686, 7.295], [7.421, 10.199, 5.172], [2.088, 1.666, 10.449], [6.349, 2.752, 10.283], [3.012, 10.07, 2.62], [8.579, 5.319, 2.139], [10.512, 6.053, 5.389], [5.716, 7.023, 9.324], [2.623, 6.905, 0.356], [7.706, 1.768, 2.255], [8.891, 9.196, 7.953], [8.089, 4.2, 7.544], [5.377, 10.41, 0.491], [5.772, 7.944, 3.637], [4.73, 5.109, 5.773], [0.95, 7.452, 8.204], [3.485, 4.827, 8.78], [4.483, 2.733, 2.995]], "O": [[2.42, 8.431, 7.396], [5.978, 1.182, 5.622], [0.744, 3.355, 0.441], [0.393, 1.888, 7.306], [7.016, 7.736, 7.886], [6.929, 10.441, 7.406], [1.415, 8.255, 10.262], [5.307, 9.121, 9.522], [4.978, 6.538, 0.605], [0.849, 5.773, 7.088], [2.216, 0.04, 9.195], [1.282, 6.512, 4.141], [3.063, 4.383, 6.877], [4.008, 6.688, 4.189], [2.872, 2.67, 1.504], [8.713, 0.238, 9.046], [4.023, 10.682, 7.09], [1.268, 0.23, 2.468], [9.424, 0.46, 2.041], [5.469, 9.427, 5.009], [2.244, 3.085, 9.014], [7.297, 10.39, 0.977], [5.717, 1.727, 1.361], [8.208, 2.04, 0.271], [10.381, 9.732, 4.115], [7.299, 2.588, 8.529], [8.384, 2.492, 6.337], [1.352, 10.578, 6.073], [7.514, 7.54, 10.716], [2.151, 5.337, 1.406], [10.021, 4.109, 8.511], [10.542, 1.582, 4.309], [5.424, 0.98, 9.565], [9.386, 5.147, 3.951], [9.517, 5.375, 0.222], [6.894, 4.457, 0.936], [2.626, 7.916, 2.17], [9.134, 0.06, 6.482], [0.291, 0.832, 10.53], [9.758, 9.451, 0.146], [8.242, 8.468, 5.965], [7.362, 5.402, 9.057], [2.431, 8.841, 4.377], [6.658, 6.27, 2.617], [0.029, 7.937, 6.209], [3.649, 6.812, 9.353], [4.934, 9.185, 2.195], [1.054, 3.69, 3.112], [7.482, 8.95, 3.402], [6.47, 2.928, 3.506], [3.388, 0.176, 0.829], [3.842, 0.73, 3.862], [9.038, 3.245, 2.565], [0.137, 9.476, 8.307], [9.579, 7.355, 8.755], [9.335, 7.137, 2.18], [1.468, 5.66, 9.586], [4.589, 4.541, 2.22], [7.958, 1.007, 4.105], [6.238, 6.763, 5.395], [4.8, 3.91, 9.876], [4.111, 3.581, 4.681], [0.068, 3.964, 5.56], [8.552, 5.942, 6.473], [6.45, 4.069, 6.098], [5.061, 5.765, 7.728]], "Si": [[7.433, 7.137, 6.415], [1.705, 3.824, 1.702], [5.701, 5.42, 1.542], [2.577, 7.312, 3.718], [10.559, 0.333, 3.196]]}}, "structure_relaxed_by_dft": {"cubic_cell_side_angstrom": 10.682, "positions_angstrom": {"Al": [[9.123, 0.473, 0.01], [10.245, 3.446, 3.948], [1.053, 8.893, 5.39], [10.616, 0.841, 5.911], [8.093, 1.112, 7.623], [0.106, 4.507, 10.076], [8.544, 6.348, 9.8], [5.354, 10.438, 8.212], [4.464, 0.153, 5.359], [2.269, 10.124, 7.536], [6.901, 2.524, 5.164], [0.676, 9.836, 9.987]], "Hf": [[8.442, 8.68, 1.444], [1.023, 3.649, 7.279], [7.343, 10.186, 5.139], [2.049, 1.667, 10.478], [6.369, 2.76, 10.225], [2.985, 10.083, 2.561], [8.568, 5.323, 2.124], [10.362, 6.107, 5.478], [5.686, 7.014, 9.281], [2.652, 6.872, 0.4], [7.744, 1.808, 2.251], [9.0, 9.054, 7.772], [8.122, 4.117, 7.49], [5.381, 10.402, 0.449], [5.718, 7.933, 3.582], [4.705, 5.066, 5.759], [0.985, 7.406, 8.267], [3.455, 4.806, 8.758], [4.511, 2.699, 2.987]], "O": [[2.263, 8.385, 7.078], [5.87, 1.159, 5.523], [0.737, 3.347, 0.554], [0.359, 1.866, 7.206], [7.023, 7.689, 7.861], [6.882, 10.405, 7.313], [1.5, 8.26, 10.243], [5.277, 9.097, 9.457], [4.924, 6.507, 0.594], [0.868, 5.775, 7.075], [2.232, 0.061, 9.188], [1.193, 7.01, 4.433], [3.043, 4.326, 6.859], [3.938, 6.637, 4.134], [2.877, 2.687, 1.552], [8.73, 0.114, 8.956], [3.981, 10.595, 7.066], [1.247, 0.283, 2.34], [9.346, 0.361, 2.095], [5.415, 9.365, 4.971], [2.167, 3.104, 9.032], [7.334, 10.335, 0.788], [5.751, 1.708, 1.351], [8.221, 2.026, 0.26], [10.537, 9.664, 4.162], [7.344, 2.526, 8.504], [8.322, 2.41, 6.304], [1.384, 10.537, 6.051], [7.466, 7.459, 10.677], [2.119, 5.361, 1.502], [10.02, 4.078, 8.516], [10.519, 1.576, 4.261], [5.43, 0.997, 9.496], [9.446, 5.224, 3.907], [9.474, 5.318, 0.226], [6.876, 4.432, 0.928], [2.535, 7.945, 2.183], [9.119, 0.002, 6.395], [0.245, 0.85, 10.49], [9.795, 9.381, 0.185], [8.11, 8.397, 5.83], [7.347, 5.307, 8.994], [2.66, 8.98, 4.377], [6.64, 6.268, 2.592], [10.473, 8.011, 6.394], [3.593, 6.825, 9.28], [4.903, 9.161, 2.118], [1.119, 3.74, 3.248], [7.414, 8.948, 3.327], [6.498, 2.977, 3.481], [3.41, 0.256, 0.79], [3.817, 0.755, 3.8], [9.071, 3.272, 2.567], [0.24, 9.44, 8.328], [9.607, 7.278, 8.777], [9.346, 7.121, 2.136], [1.478, 5.635, 9.633], [4.575, 4.528, 2.228], [7.913, 1.036, 4.098], [6.142, 6.698, 5.346], [4.786, 3.911, 9.848], [4.121, 3.534, 4.675], [10.559, 4.006, 5.637], [8.467, 5.919, 6.45], [6.43, 4.033, 6.102], [5.029, 5.757, 7.701]], "Si": [[7.323, 7.095, 6.364], [1.716, 3.834, 1.798], [5.681, 5.395, 1.534], [2.584, 7.437, 3.754], [10.558, 0.275, 3.191]]}}, "run_times": ["melt and quench on the learned potential PET-MAD-S 1.6 (with VASP's single points, to correct its pressure), 6 runs (97 to 102 atoms): 2,794 to 6,369 s each on 4 vCPUs (AMD EPYC, Intel Xeon).", "r²SCAN+rVV10 relaxation in VASP, 6 runs (97 to 102 atoms): 291 to 1,040 s each on 16 vCPUs (AMD EPYC, Intel Xeon).", "r²SCAN response to a field in VASP, 4 runs (99 to 102 atoms): 579 to 2,015 s each on 16 vCPUs (AMD EPYC, Intel Xeon).", "r²SCAN+rVV10 force constants in VASP, 4 runs (99 to 102 atoms): 578 to 918 s each on 16 vCPUs (AMD EPYC, Intel Xeon).", "r²SCAN+rVV10 elastic constants in VASP, 6 runs (97 to 102 atoms): 773 to 1,188 s each on 16 vCPUs (AMD EPYC, Intel Xeon).", "HSE06 levels in VASP, 4 runs (99 to 102 atoms): 214 to 366 s each on 16 vCPUs (AMD EPYC, Intel Xeon).", "r²SCAN optical spectrum in VASP, 4 runs (99 to 102 atoms): 369 to 752 s each on 16 vCPUs (AMD EPYC, Intel Xeon)."]}